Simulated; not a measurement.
{"step": "Ru(C6H6)(chd)* → Ru(C6H6)* + chd*", "abbreviations": {"chd": "1,3-cyclohexadiene, C6H8", "C6H6": "benzene, C6H6"}, "face": "Ru(0001)", "about": "Part of a network of reactions for the thermal atomic layer deposition of Ru on itself. The slab was cut from the crystal at rev-vdW-DF2's lattice (a = 2.711, c = 4.276 Å), and is 6.4 Å thick, with its lowest 50% of atoms held. In rev-vdW-DF2's tests of this slab with Cl, CO and an adatom, a finer k-mesh than the energies' moved an energy of adsorption by up to 0.01 eV (0.5%), a wider cell (where the site was the same) by 0.01 eV (0.6%), and more held layers by 0.07 eV (3.3%), where the percentages are of those energies' mean size.", "method": "Plane-wave PAW DFT in our DFT code. rev-vdW-DF2 made the structures and vibrations, from starts that learned potentials proposed, and r²SCAN+rVV10, optB88-vdW and RPBE are single points on those structures. optB88-vdW is close kin to rev-vdW-DF2, so their agreement shows little, and RPBE has no dispersion, so it binds large fragments too weakly. A star marks what is adsorbed. Each fragment is alone in its cell on a clean face, where a film that grows is crowded and rough. Energies are electronic, with no zero-point energy unless they say so. The slab is Ru100, with its lowest 50 atoms held, in a cell of 1.59 nm² by 27.5 Å, with a dipole correction. Its k-mesh is 2×2 shifted for structures and 3×3 shifted for energies, which are extrapolated from a Gaussian smearing of 0.2 eV. Each energy had a search for lower electronic states. rev-vdW-DF2's also tested for a magnet, and the other methods have spin only where it found one. Wavenumbers are with the slab held still, so by the reduced mass the stretch of a bond to one of its atoms is too low, by up to about half where that atom is much the lighter. Reactants and products are each at their lowest found, and apart, from runs that aren't among those timed here. For a metal complex that any cycle doses, a whole silane, H2, O2, O3 and N2O, that is only among the forms in which it lands from the gas. Free molecules and solids were relaxed in rev-vdW-DF2 too, in cells and meshes of their own, and each method has one cutoff for them and the slab. Atoms count as bonded within 1.22 times the sum of their covalent radii plus 0.1 Å, and hollows of different stacking aren't told apart.", "search": "The learned potential PET-MAD began 64 scans, and refined the lowest, which it also tried at 24 other places. Another learned potential climbed from 32 copies of the lowest tops. DFT tried 1 of the lowest paths, and a lower one may exist. Moves between sites and conformers are taken to be faster than the step. One calculator jumped between all these structures, which is the likely cause of any warning on its trajectory's energy.", "known_errors": ["Against 15 barriers of small molecules on Ru, Rh, Ir and NiAl, derived from measurements (three are those of functionals that match molecular beams, one of them RPBE), the mean absolute error was 0.41 eV (46% of the mean size) in rev-vdW-DF2, 0.50 (55%) in r²SCAN+rVV10, 0.35 (39%) in optB88-vdW and 0.16 (18%) in RPBE. On average rev-vdW-DF2 put the 7 from the gas 0.56 eV (77%) too low, the 5 splittings on the surface 0.29 eV (31%) too low and the 3 recombinations 0.28 eV (22%) too high. In rev-vdW-DF2, 29 differences between them of over 0.2 eV (0.87 on average) were 58% off, and 86% had the right sign. So rev-vdW-DF2 missed our pass mark (0.2 eV and 25%, with differences under 50% off and 85% right in sign). RPBE met it. Trends between faces are barely tested. No measured case had a halogen, a precursor or a large ligand, or was on Mo or a silicide.", "In all 26 whole reactions that were checked against tabulated enthalpies (of metal halides, carbonyls and RuO₄), all four methods put the way from the gaseous precursor to the film too far uphill, by a mean 1.6 to 1.9 eV a molecule (47% to 57% of the mean size). Their spread doesn't show this error, and how it's shared among the steps is unknown.", "A random 162 steps were searched again on PET-MAD alone, about three times as hard and from another seed. In rev-vdW-DF2 its top was over 0.1 eV lower (about 14% of a typical barrier) in 24, and that much higher in 11. Only 10 of the lower ones were converged saddles that lead to the products, and those were at most 0.5 eV lower.", "As a test of the program alone, VASP made r²SCAN+rVV10 single points on the same structures for 1099 steps of smaller fragments without spin. Its barriers differed from our DFT code's by a mean 0.004 eV (0.6% of their mean size), and by at most 0.03."], "outcome": "On the lowest proposed path DFT couldn't converge this step's saddle, so the barrier is only an estimate, which may be too high or too low. The top is no stationary point: DFT relaxed it with its reacting coordinates held where PET-MAD's path was highest, and with springs on any other bond within the adsorbate that was about to part. Its distances from the slab were held too, as a first relaxation slid away from that point or was otherwise unsound. ", "reaction_energy_eV": {"rev-vdW-DF2": -2.25, "r²SCAN+rVV10": -2.45, "optB88-vdW": -2.27, "RPBE": -1.73, "range": "0.72 eV, 33% of their mean size (0.20 eV without RPBE)", "signs": "agree"}, "in_rev-vdW-DF2": {"apart": {"Ru(C6H6)(chd)*": "C to 1 Ru (×3)", "Ru(C6H6)*": "Ru to 3 Ru", "chd*": "C to 1 Ru (×3); C to 2 Ru; H to 1 Ru"}, "at_the_top": {"bonds_to_the_slab_Å": {"C2–Ru(s)": [2.12], "H3–Ru(s)": [1.9], "C4–Ru(s)": [2.17, 2.25, 2.54], "H5–Ru(s)": [1.82], "C6–Ru(s)": [2.21]}, "own_bonds_Å": {"Ru1–C2": 2.1, "C2–H3": 1.2, "Ru1–C4": 2.28, "C2–C4": 1.49, "Ru1–H5": 1.87, "C4–H5": 1.28, "C4–C6": 1.44, "C6–C8": 1.52, "C8–C11": 1.54, "Ru1–C14": 2.35, "C2–C14": 1.4, "C11–C14": 1.51, "Ru1–C16": 2.27, "Ru1–C18": 2.26, "C16–C18": 1.42, "Ru1–C20": 2.29, "C18–C20": 1.42, "Ru1–C22": 2.28, "C20–C22": 1.42, "Ru1–C24": 2.29, "C22–C24": 1.43, "Ru1–C26": 2.3, "C16–C26": 1.42, "C24–C26": 1.42}, "bader_charge_e": -0.03, "bader_charges_e": {"Ru1": 0.54, "C4": -0.3, "C6": -0.11, "C8": 0.06, "C11": 0.05, "C14": -0.07, "C16": -0.1, "C18": -0.07, "C20": -0.06, "C22": -0.07, "C24": -0.08, "C26": -0.06}, "work_function_eV": {"clean": 5.29, "with_it": 3.73}, "d_band_centre_of_the_bonded_atoms_when_clean_eV": -1.46, "largest_move_of_a_slab_atom_Å": 0.09, "wavenumbers_cm-1": "14i 30 42 61 66 84 97 114 140 160 205 235 260 275 304 340 365 390 409 481 509 533 575 581 587 606 693 759 782 810 826 830 860 882 906 913 920 940 942 962 964 977 985 989 1000 1057 1104 1125 1128 1129 1131 1166 1194 1219 1274 1293 1314 1316 1343 1359 1407 1417 1419 1425 1427 1432 1476 1486 1893 2858 2897 2914 2958 2963 3009 3033 3081 3083 3098 3109 3114", "structure_Å": "Ru1 0.00 0.00 3.02; C2 1.65 -0.89 2.06; H3 1.83 0.18 1.55; C4 0.52 -1.78 1.68; H5 -0.65 -1.29 1.83; C6 0.41 -3.11 2.22; H7 -0.63 -3.45 2.30; C8 1.20 -3.47 3.47; H9 0.46 -3.56 4.29; H10 1.67 -4.46 3.38; C11 2.26 -2.44 3.90; H12 2.38 -2.45 4.99; H13 3.24 -2.73 3.48; C14 2.08 -1.03 3.39; H15 2.79 -0.28 3.77; C16 -2.00 1.01 3.34; H17 -2.75 1.23 2.58; C18 -2.01 -0.25 4.00; H19 -2.77 -0.99 3.73; C20 -1.04 -0.55 4.99; H21 -1.04 -1.52 5.48; C22 -0.02 0.40 5.27; H23 0.78 0.14 5.97; C24 0.01 1.66 4.60; H25 0.81 2.37 4.80; C26 -1.00 1.97 3.65; H27 -0.98 2.92 3.12; Ru(s) 2.22 -0.89 0.02; Ru(s) 0.82 -3.30 0.06; Ru(s) -0.61 -0.90 0.04"}}, "notes": ["Ru(C6H6)(chd)* is taken as it lands from the gas, with no full bond from its Ru to the slab. A form with one may be much lower, and may be the one in which it lands on another face.", "Whatever has over nine atoms other than H is in a wider cell than the rest. Each energy is taken against its own cell's clean slab.", "In RPBE the reactant lies above the free molecule at this structure, so that method's rates here mean little."], "run_times": ["a search for a fragment's poses with the learned potential PET-MAD (127 atoms): 364 s on 16 vCPUs (AMD EPYC).", "a search for a step's saddles with the learned potential PET-MAD (127 atoms): 5,656 s on 16 vCPUs (AMD EPYC).", "rev-vdW-DF2 search for a saddle and its ends in our DFT code, with the learned potential PET-MAD choosing the steps, 2 runs (127 atoms): 2,281 to 17,524 s each on 16 vCPUs (AMD EPYC).", "rev-vdW-DF2 relaxation of a slab in our DFT code (100 atoms): 82 s on 16 vCPUs (AMD EPYC).", "rev-vdW-DF2 single point on a slab in our DFT code, with a search for lower electronic states, 3 runs (100 to 127 atoms): 43 to 1,399 s each on 16 vCPUs (AMD EPYC).", "r²SCAN+rVV10 single point on a slab in our DFT code, with a search for lower electronic states, 2 runs (100 to 127 atoms): 330 to 762 s each on 16 vCPUs (AMD EPYC).", "optB88-vdW single point on a slab in our DFT code, with a search for lower electronic states, 2 runs (100 to 127 atoms): 94 to 214 s each on 16 vCPUs (AMD EPYC).", "RPBE single point on a slab in our DFT code, with a search for lower electronic states, 2 runs (100 to 127 atoms): 73 to 179 s each on 16 vCPUs (AMD EPYC).", "searches for saddles and their ends with a learned potential, and not DFT (127 atoms): 44 s on one shared H100.", "rev-vdW-DF2 relaxation of a held top in our DFT code, with the learned potential PET-MAD choosing the steps (127 atoms): 401 s on 16 vCPUs (AMD EPYC).", "rev-vdW-DF2 force constants of an adsorbate by finite differences in our DFT code, 5 runs (127 atoms): 1,675 to 2,038 s each on 16 vCPUs (AMD EPYC)."]}